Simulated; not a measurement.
{"formula": "Li4Y3AsS8", "space_group": "R-3m", "property": "electric field gradients and quadrupole couplings", "method": {"name": "r²SCAN", "program": "dft", "known_error": "In our tests on 74 crystals, 83 quadrupole couplings of various elements lay typically 10% from the measured ones, and within 25% four times in five, though small ones can be far off."}, "notes": ["The gradients are for atoms at rest. Vzz is the tensor's principal value of largest size. A coupling is the size of eQVzz/h, for the isotope's tabulated quadrupole moment Q (Stone, IAEA, INDC(NDS)-0833, 2021). A site's number counts its element's sites in the structure's order.", "The remaining notes are on the crystal's structure and ground state.", "The gap in r²SCAN is typically 20 to 30% too narrow, by our tests."], "structure": {"cell": {"a": 7.716, "c": 18.445}, "sites": [["Li", "3a", 0, 0, 0], ["Li", "9e", 0.5, 0, 0], ["Y", "9d", 0.5, 0, 0.5], ["As", "3b", 0, 0, 0.5], ["S", "6c", 0, 0, 0.2504], ["S", "18h", 0.1604, 0.8396, 0.582]], "relaxed_in": "r²SCAN", "starting_structure": "a calculated one from the Alexandria database"}, "values": {"sites": {"Li1": {"Vzz_1e21_V_per_m2": 0.021, "asymmetry": 0.0, "isotope": "7Li", "quadrupole_coupling_size_MHz": 0.021, "highest_NQR_line_MHz": 0.01}, "Li2": {"Vzz_1e21_V_per_m2": 0.018, "asymmetry": 0.79, "isotope": "7Li", "quadrupole_coupling_size_MHz": 0.017, "highest_NQR_line_MHz": 0.009}, "Y": {"Vzz_1e21_V_per_m2": 1.97, "asymmetry": 0.06}, "As": {"Vzz_1e21_V_per_m2": -1.66, "asymmetry": 0.0, "Vzz_axis": "along c", "isotope": "75As", "quadrupole_coupling_size_MHz": 12.5, "highest_NQR_line_MHz": 6.24}, "S1": {"Vzz_1e21_V_per_m2": 0.123, "asymmetry": 0.0, "isotope": "33S", "quadrupole_coupling_size_MHz": 0.206, "highest_NQR_line_MHz": 0.103}, "S2": {"Vzz_1e21_V_per_m2": 8.94, "asymmetry": 0.01, "isotope": "33S", "quadrupole_coupling_size_MHz": 15.0, "highest_NQR_line_MHz": 7.5}}}, "ground_state": {"method": "r²SCAN", "program": "dft", "energy_above_hull_meV_per_atom": 39, "magnetic_order": "none"}, "notes_on_the_results": {"notes": ["By Löwdin's projections, As's p orbital along the axis of Vzz holds 0.82 electrons, and the two across it 0.80 each on average. These counts move charge from anions to cations, so they compare only between sites with like neighbours, and to about 0.03 electron. In our tests an imbalance of under 0.2 electron followed the gradient poorly."]}, "run_times": {"this_property": ["r²SCAN single point with electric field gradients (16 atoms, 5×5×5 k-mesh): 11 s on 4 vCPUs (Intel Xeon).", "r²SCAN single point (16 atoms, 5×5×5 k-mesh): 14 s on 4 vCPUs (Intel Xeon).", "Together these used 1.7 vCPU-minutes."]}}